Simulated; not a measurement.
{"property": "XPS core-level shifts at a defect", "host": "bixbyite In₂O₃", "formula": "In2O3", "space_group": "Ia-3", "defect": "Mg on a site of In next to Ti on a site of In", "symbol": "Mg_In–Ti_In(0)", "charge": 0, "series": ["Core-level shifts of Mg in bixbyite In₂O₃", "Core-level shifts of Ti in bixbyite In₂O₃", "Core-level shifts of the host's atoms around a guest on a site of In next to Ti on a site of In in bixbyite In₂O₃"], "method": "Every value is calculated by DFT, and not measured, in the plane-wave PAW program VASP 6.6.1. The cell has 160 sites, on a lattice from r²SCAN in our DFT code, with one mean-value k-point, a cutoff of 410 eV and the PAW files In_d, Mg_GW, O and Ti_sv. The start is the lowest state of this charge in an earlier search of many sites, shapes and spins, in r²SCAN and HSE06. Its relaxation is in the meta-GGA r²SCAN, as a closed shell. That state's bonds, charges and core levels are used to choose at most three atoms, within 5.5 Å of the defect. On that structure, r²SCAN, the screened hybrid HSE06 and the GGA PBEsol give each one's binding energy as the difference of two total energies (ΔSCF), without and with a whole core hole. Its electron leaves the cell, the valence electrons relax, and the atoms and the other core electrons are held. The hole has no spin, and there is no spin–orbit coupling. Such an energy holds a constant of the PAW file, so only its shift is given, from a reference in the same supercell. Our own code aligns each cell with the perfect one by its far atoms' core levels, and takes out the potential of a charged defect's images, as Kumagai and Oba's point charges (Phys. Rev. B 89, 195205) in the crystal's calculated static permittivity. Bader charges are from critic2, with the smooth valence density summed in the whole density's basins, so they can differ from all-electron ones. The warm-ups start from neutral atoms' density, which in a charged cell draws a harmless warning from VASP's mixer (BRMIX).", "definitions": "A positive shift is to a higher binding energy. It's that between two peaks of one sample, with one Fermi level, in the limit of few defects. A defect that moves the Fermi level also moves all the peaks together, which isn't counted. A charged defect's own potential is counted, with no screening by free carriers or by a nearby defect of the other sign. The initial-state part is from the Kohn–Sham core level in the ground state, and the screening part is the rest, which is negative where the electrons screen the hole better than at the reference. The final state is the one that an SCF with a closed shell reached, and there are no satellites, widths or intensities. Few atoms lie beside a dilute defect, so a shift doesn't show that its peak could be seen. A small v is a vacancy.", "lab_check": "This method missed its lab check, whose mark was a mean miss of 25%. On 36 shifts of a host's atom with one or two known bonds changed, r²SCAN's mean miss was 0.63 eV, or 56% of the measured shifts' mean size (59% in HSE06 and 52% in PBEsol). Of the 34 that were measured at 0.3 eV or more, it gave 33 the right sign and 1 almost no shift, but it gave the smaller shift of Si–H in silicon the wrong sign. All are lines of O, C, Si, Ge or As, so no metal's line was checked, and none was measured at a lone defect in a bulk crystal. They are of the same bond at a surface, at an interface or in a film, where its strain, screening and charge differ. Our shift was too large in 13 of the 14 where our defect was charged (mostly O–H), and too small in 15 of the 22 where it was neutral. On 6 shifts between two forms of a guest, mostly in heavily doped or implanted samples, r²SCAN's mean miss was 2.55 eV (89%), with every sign right. Most of that miss is from two shifts in SiO₂ between forms of opposite charge, which it made about 2.5 times too large.", "known_error": "In our tests in r²SCAN, a cell about twice as large moved 35 shifts at 16 charged defects by a mean 0.02 eV (1.5% of their mean size) and at most 0.08, and 12 shifts at 6 neutral ones by a mean 0.04 eV (6%) and at most 0.15, at a deep defect in silicon. A cutoff of 600 eV with harder PAW files for the light elements moved 20 shifts by a mean 0.01 eV (0.7%). Like atoms' core levels in the perfect cells differ by up to 0.04 eV, and mostly by under 0.01, so a shift of under 0.1 eV means little. Searching 61 defects again, with three times the random moves, found a lower state at 7 of their 183 stable charges (4%).", "notes": ["In our test on one pair of gas molecules, the frozen core of this PAW file for Mg made the Mg 2p shift 13% larger than all-electron ΔSCF's in PySCF."], "lines": [{"line": "Mg 2p", "atom": "Mg1", "which": "the defect's own Mg", "neighbours_in_r²SCAN": "6 O at 2.10 to 2.35 Å", "Bader_charge_in_r²SCAN_e": 1.7, "against": "the line of Mg_In(-1) in the same crystal", "shift_eV": {"r²SCAN": 0.51, "HSE06": 0.53, "PBEsol": 0.49}, "agreement_between_methods": "The three methods agree on the sign. They span 0.04 eV, or 8% of their mean size.", "parts_in_r²SCAN_eV": {"initial_state": 0.51, "screening": 0.0}, "alignment_and_images_included_in_r²SCAN_eV": 0.24, "reference_sites_in_r²SCAN": [{"neighbours": "6 O at 2.15 Å", "Bader_charge_e": 1.7}]}, {"line": "Ti 2p", "atom": "Ti2", "which": "the defect's own Ti", "neighbours_in_r²SCAN": "6 O at 1.90 to 2.16 Å", "Bader_charge_in_r²SCAN_e": 2.3, "against": "the line of Ti_In(+1) in the same crystal", "shift_eV": {"r²SCAN": -0.39, "HSE06": -0.41, "PBEsol": -0.36}, "agreement_between_methods": "The three methods agree on the sign. They span 0.05 eV, or 13% of their mean size.", "parts_in_r²SCAN_eV": {"initial_state": -0.41, "screening": 0.02}, "alignment_and_images_included_in_r²SCAN_eV": -0.38, "reference_sites_in_r²SCAN": [{"neighbours": "6 O at 1.94 to 2.16 Å", "Bader_charge_e": 2.31}]}, {"line": "O 1s", "atom": "O7", "which": "the O whose bonds the defect changes most, or one of several such, which is on or near a site of its own, 2.1 Å from the nearest part of the defect", "neighbours_in_r²SCAN": "1 Ti at 2.06 Å, 2 In at 2.13 to 2.20 Å and 1 Mg at 2.15 Å", "Bader_charge_in_r²SCAN_e": -1.32, "against": "the line of O in the perfect crystal", "shift_eV": {"r²SCAN": -0.23, "HSE06": -0.22, "PBEsol": -0.24}, "agreement_between_methods": "The three methods agree on the sign. They span 0.02 eV, or 9% of their mean size.", "parts_in_r²SCAN_eV": {"initial_state": -0.29, "screening": 0.06}, "alignment_and_images_included_in_r²SCAN_eV": -0.13, "reference_sites_in_r²SCAN": [{"neighbours": "4 In at 2.13 to 2.23 Å", "Bader_charge_e": -1.29}]}], "structure_in_r²SCAN": {"shape": "One Mg lies on a 6-fold site of In, with 6 O at 2.10 to 2.35 Å. One Ti lies on a 6-fold site of In, with 6 O at 1.90 to 2.16 Å. Those two atoms are 3.31 Å apart. The site of In that holds Mg is of kind 1 of 2, which has 6 O at 2.18 Å in the perfect crystal. The site of In that holds Ti is of kind 2 of 2, which has 6 O at 2.13 to 2.23 Å in the perfect crystal.", "largest_force_eV_per_Å": 0.03, "triplet_above_the_closed_shell_at_this_structure_and_k_point_eV": 2.34, "nearest_and_most_shifted_atoms": {"columns": "atom, x, y and z (Å from the defect's middle), Bader charge (e), and initial-state shift (eV; In 3d, Mg 2p, O 1s and Ti 2p) from its own site in the perfect crystal, or for one of the defect's own atoms from its reference", "rows": ["Mg1 -1.101 -0.023 1.236 +1.70 +0.51", "Ti2 1.101 0.023 -1.236 +2.30 -0.41", "O3 0.526 1.243 0.099 -1.26 +0.01", "O4 2.566 -0.845 -0.287 -1.26 +0.19", "O5 2.553 0.886 -2.323 -1.27 +0.07", "O6 0.465 -1.217 -2.740 -1.28 +0.07", "O7 -0.072 -1.290 -0.165 -1.32 -0.29", "O8 -2.472 -1.317 2.170 -1.33 -0.51", "O9 -2.354 0.952 -0.155 -1.33 -0.39", "O10 0.245 -0.911 2.608 -1.33 -0.43", "O11 -1.991 1.403 2.555 -1.33 -0.49", "O12 -0.070 1.366 -2.450 -1.28 -0.02", "In13 1.411 -2.132 1.224 +1.93 -0.03", "In14 -1.065 -2.487 3.400 +1.92 -0.15", "In15 -3.236 0.000 3.737 +1.92 -0.16", "In16 -3.561 2.180 1.257 +1.92 -0.15"]}, "references": {"Mg_In(-1)": "One Mg lies on a 6-fold site of In, with 6 O at 2.15 Å. The site of In that holds Mg is of kind 1 of 2, which has 6 O at 2.18 Å in the perfect crystal.", "Ti_In(+1)": "One Ti lies on a 6-fold site of In, with 6 O at 1.94 to 2.16 Å. The site of In that holds Ti is of kind 2 of 2, which has 6 O at 2.13 to 2.23 Å in the perfect crystal."}, "primitive_cell_Å": ["5.0785 5.0785 5.0785", "5.0785 -5.0785 -5.0785", "-5.0785 5.0785 -5.0785"], "supercell_matrix": [[-1, 1, 0], [-1, -1, -2], [-1, -2, -1]], "nearest_image_Å": 14.4}, "run_times": ["r²SCAN relaxation in VASP, with core levels and a triplet's single point, 3 runs (160 atoms): 756 to 2,100 s each on 16 vCPUs (AMD EPYC).", "r²SCAN relaxation of the perfect cell in VASP, with core levels and Bader charges (160 atoms): 545 s on 16 vCPUs (AMD EPYC).", "r²SCAN single point in VASP, and its Bader charges in critic2, 4 runs (160 atoms): 471 to 965 s each on 16 vCPUs (AMD EPYC, Intel Xeon).", "r²SCAN single points without a core hole and with each, in VASP, from a semilocal warm-up, 4 runs (160 atoms): 645 to 2,977 s each on 16 vCPUs (AMD EPYC, Intel Xeon).", "HSE06 single point without a core hole, in VASP, from a semilocal warm-up, 4 runs (160 atoms): 1,614 to 2,934 s each on 16 vCPUs (AMD EPYC, Intel Xeon).", "HSE06 single point with a core hole, in VASP, from a semilocal warm-up, 6 runs (160 atoms): 1,799 to 18,640 s each on 16 vCPUs (AMD EPYC, Intel Xeon).", "PBEsol single points without a core hole and with each, in VASP, from a semilocal warm-up, 4 runs (160 atoms): 446 to 1,162 s each on 16 vCPUs (AMD EPYC).", "PBEsol single point without a core hole, in VASP, from a semilocal warm-up (160 atoms): 215 s on 16 vCPUs (AMD EPYC)."]}